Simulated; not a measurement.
{"formula": "Sc4AsTe2Se", "space_group": "P2/m", "property": "plasma frequency and Fermi velocity", "method": {"name": "r²SCAN", "program": "The DFT code and BoltzTraP2 26.3.1", "known_error": "In our tests on 28 metals, its plasma frequencies missed the measured ones by 13% in the median and were mostly too high, most of all in the magnets Fe and FeSn, at 1.7 and 2.6 times the measured."}, "notes": ["BoltzTraP2 interpolated the bands from 832 irreducible k-points. The sums over the Fermi surface are at 300 K, without spin–orbit coupling. The plasma frequency is Drude's, unscreened. All electrons are taken to have one mean free path λ, which isn't calculated. Correlations that make electrons heavier are left out."], "structure": {"cell": {"a": 6.899, "b": 3.982, "c": 7.055, "beta": 108.99}, "sites": [["Sc", "2m", 0.2556, 0, 0.7871], ["Sc", "2n", 0.2305, 0.5, 0.212], ["As", "1a", 0, 0, 0], ["Te", "1f", 0, 0.5, 0.5], ["Te", "1g", 0.5, 0, 0.5], ["Se", "1e", 0.5, 0.5, 0]], "relaxed_in": "r²SCAN", "starting_structure": "a calculated one from the Alexandria database"}, "values": {"plasma_frequency_eV": 3.18, "rms_fermi_velocity_1e5_m_per_s": 4.3, "resistivity_times_mean_free_path_1e-16_ohm_m2": 22.2, "lowest_plasma_frequency_eV": 2.26, "highest_plasma_frequency_eV": 3.65, "resistivity_times_mean_free_path_along_best_axis_1e-16_ohm_m2": 17.3, "resistivity_times_mean_free_path_along_worst_axis_1e-16_ohm_m2": 41.0}, "ground_state": {"method": "r²SCAN", "program": "dft", "energy_above_hull_meV_per_atom": 40, "magnetic_order": "none"}, "notes_on_the_results": {"notes": ["The plasma frequency is 3.65 eV along a, 3.44 along b and 2.26 normal to the ab plane, with a root mean square of 3.18. On their own k-mesh, these sums have 0.48 states per eV and atom at the Fermi level.", "The resistivity times λ is 17.3 × 10⁻¹⁶ Ω m² along a, 19.0 along b and 41.0 normal to the ab plane, with a harmonic mean of 22.2."]}, "run_times": {"this_property": ["r²SCAN single point with band energies, 5 runs (8 atoms, 240 k-points): from 12 s (bands at 113 k-points) to 21 s (bands at 832 k-points) on 16 vCPUs (AMD EPYC), summing to 81 s.", "BoltzTraP2, band interpolation and Boltzmann transport, 3 runs (8 atoms, 5 bands): from 3 s (113 irreducible k-points) to 4 s (832 irreducible k-points) on 4 vCPUs (Intel Xeon), summing to 11 s.", "Together these used 22 vCPU-minutes."]}}